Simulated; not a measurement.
{"layers_of": "SiCl", "formula": "SiCl", "series": "Only the coverage changes.", "face": "CoSi₂(111)", "about": "Part of a network of reactions for the thermal atomic layer deposition of CoSi2 on itself. The slab was cut from the crystal at rev-vdW-DF2's lattice (a = 5.349 Å), and is 10.7 Å thick, with its lowest 50% of atoms held and Si outermost. In rev-vdW-DF2 it had the lowest surface energy of 18 endings of 9 low-index faces that aren't polar, each in its smallest cell, at chemical potentials midway between those of the film's equilibria with its two neighbouring solids. In rev-vdW-DF2's tests of this slab with Cl, CO and an adatom, a finer k-mesh than the energies' moved an energy of adsorption by up to 0.02 eV (1.6%), a wider cell (where the site was the same) by 0.01 eV (1.2%), and more held layers by 0.09 eV (7.5%), where the percentages are of those energies' mean size.", "method": "Plane-wave PAW DFT in our DFT code. rev-vdW-DF2 made the structures and vibrations, from starts that learned potentials proposed, and r²SCAN+rVV10, optB88-vdW and RPBE are single points on those structures. optB88-vdW is close kin to rev-vdW-DF2, so their agreement shows little. RPBE has no dispersion, so it binds large fragments too weakly, to the slab and to each other. A star marks what is adsorbed. Energies are electronic, with no zero-point energy unless they say so. PET-MAD ran with D3 dispersion. The slab is Co36Si72, with its lowest 54 atoms held, in a cell of 1.12 nm² by 27.5 Å, with a dipole correction. Its k-mesh is 2×2 shifted for structures and 3×3 shifted for energies, which are extrapolated from a Gaussian smearing of 0.2 eV. Each energy had a search for lower electronic states. rev-vdW-DF2's also tested for a magnet, and the other methods have spin only where it found one. Each layer is the lowest that was found with every copy whole and touching the slab, and with no atom of the slab over about 1.8 Å from its site. It has to repeat with the cell, so an order that doesn't fit is missed. Copies may not come within bonding distance, of about 1.25 single bonds, except by metal, Si or B atoms, or as bare P. Nothing here tests a layer against breaking up, or against a compound of the film.", "known_errors": ["Against 9 binding energies of H, O and small molecules on Ru, Rh and Ir, derived from measurements, the mean absolute error was 0.33 eV (29% of the mean size) in rev-vdW-DF2, 0.49 (43%) in r²SCAN+rVV10, 0.33 (29%) in optB88-vdW and 0.29 (25%) in RPBE. In rev-vdW-DF2, all of them were too strong. RPBE's error is mostly that of NH₃ and two alkanes, which it binds too weakly or not at all. In rev-vdW-DF2, 7 differences between them of over 0.2 eV (0.61 on average) were 25% off, and 100% had the right sign. So rev-vdW-DF2 missed our pass mark (0.2 eV and 25%, with differences under 50% off and 85% right in sign). Trends between faces are barely tested. No measured case had a halogen, a precursor or a large ligand, or was on Mo or a compound.", "Against the 7 densest layers seen in vacuum on Ru and Rh, the mean absolute error was 0.10 of a layer (17% of the mean size) in rev-vdW-DF2, 0.14 (23%) in r²SCAN+rVV10, 0.10 (17%) in optB88-vdW and 0.08 (14%) in RPBE. Ours end where one more molecule binds by under 30 kT, partly at assumed temperatures, and Cl's and Br's were 56% and 31% too dense in rev-vdW-DF2, though slow sticking may limit the measured ones. Against 2 measured falls of binding with coverage on Ru, the mean absolute error was 0.18 eV (41% of the mean size) in rev-vdW-DF2, 0.15 (34%) in r²SCAN+rVV10, 0.18 (40%) in optB88-vdW and 0.07 (16%) in RPBE. So rev-vdW-DF2 met our pass mark (20% in the layers, and 0.2 eV and 50% in the falls). No measured case was of a large ligand, or on Mo or a compound.", "For 42 random fragments and faces, a search twice as long from another seed differed by 0.010 eV a copy on average over 216 counts (4% of their mean change with coverage), and 0.24 at worst, where no atom of the slab had moved by over 0.8 Å. Where one had, it was 0.037 eV a copy on average over 69 counts (11% of their mean change with coverage), and 0.23 at worst.", "In 54 random cases with no spin in the narrower cells, VASP's r²SCAN+rVV10 gave the changes in a copy's mean energy with coverage within 0.011 eV of this program's on average (2.4% of their mean size), and 0.05 eV at worst."], "search": "At each count the learned potential PET-MAD began 64 to 112 relaxations, of ordered and random arrangements and of changes to the lowest. Another learned potential also ranked the lowest, with short anneals. DFT relaxed up to 4 of each count, and a lower one may exist.", "reaction": "SiH4(g) + HCl(g) → SiCl* + 2.5 H2(g)", "how_to_read": "A further copy's energy is the mean for those added since the row before. Structures have z from the clean slab's highest atom. Only the last listed copy vibrates, with everything else still, and it needn't be a typical one.", "clean_face_in_rev-vdW-DF2": {"sides_Å": [[11.35, 0.0], [-5.67, 9.83]], "repeats_of_its_smallest_cell": 9, "work_function_eV": 5.15, "highest_atoms_Å": "Si 0.03 2.17 -1.44; Si -1.86 5.44 -1.44; Si -3.75 8.72 -1.44; Si 3.81 2.17 -1.44; Si 1.92 5.44 -1.44; Si 0.03 8.72 -1.44; Si 7.59 2.17 -1.44; Si 5.70 5.44 -1.44; Si 3.81 8.72 -1.44; Co 1.92 1.08 -0.68; Co 0.03 4.35 -0.68; Co -1.86 7.63 -0.68; Co 5.70 1.08 -0.68; Co 3.81 4.35 -0.68; Co 1.92 7.63 -0.68; Co 9.48 1.08 -0.68; Co 7.59 4.35 -0.68; Co 5.70 7.63 -0.68; Si 11.37 -0.01 0.00; Si 9.48 3.26 0.00; Si 7.59 6.54 0.00; Si 3.80 -0.01 0.00; Si 1.91 3.26 0.00; Si 0.02 6.54 0.00; Si 7.59 -0.01 0.00; Si 5.70 3.26 0.00; Si 3.80 6.54 0.00"}, "layers": [{"copies": 1, "per_nm²": 0.9, "each_further_copy_eV": {"rev-vdW-DF2": -1.47, "r²SCAN+rVV10": -1.78, "optB88-vdW": -1.28, "RPBE": -1.19, "range": "0.59 eV, 41% of their mean size (0.50 eV without RPBE)", "signs": "agree"}, "in_rev-vdW-DF2": {"copies_by_their_bonds": {"Si to 3 Co and 4 Si": 1}, "bonds_to_the_slab_Å": {"Si–Co": "2.50", "Si–Si": "2.47 to 2.50"}, "mean_bader_charge_e": 0.12, "work_function_eV": 5.21, "largest_move_of_a_slab_atom_Å": 0.2, "the_last_copy's_wavenumbers_cm-1": "76 76 176 233 234 519", "structure_Å": "Si 0.01 2.18 0.86; Cl 0.00 2.18 2.95"}}, {"copies": 4, "per_nm²": 3.6, "each_further_copy_eV": {"rev-vdW-DF2": -1.58, "r²SCAN+rVV10": -1.66, "optB88-vdW": -1.54, "RPBE": -1.06, "range": "0.60 eV, 41% of their mean size (0.12 eV without RPBE)", "signs": "agree"}, "mean_of_all_copies_eV": {"rev-vdW-DF2": -1.55, "r²SCAN+rVV10": -1.69, "optB88-vdW": -1.47, "RPBE": -1.09}, "in_rev-vdW-DF2": {"copies_by_their_bonds": {"Si to 1 Co and 2 Si": 4}, "bonds_to_the_slab_Å": {"Si–Co": "2.28 to 2.29", "Si–Si": "2.40 to 2.54"}, "to_the_nearest_other_copy_Å": "2.38", "contacts_of_bonding_length_between_copies": {"Si–Si": 2}, "mean_bader_charge_e": 0.04, "work_function_eV": 5.29, "largest_move_of_a_slab_atom_Å": 0.15, "the_last_copy's_wavenumbers_cm-1": "62 82 183 209 320 546", "structure_Å": "Si 2.62 8.03 1.52; Cl 1.64 7.57 3.28; Si 9.49 0.26 1.52; Cl 9.40 1.35 3.28; Si 2.66 1.46 1.52; Cl 1.82 0.92 3.33; Si 3.85 3.52 1.52; Cl 3.89 4.52 3.33"}}, {"copies": 6, "per_nm²": 5.4, "each_further_copy_eV": {"rev-vdW-DF2": -1.73, "r²SCAN+rVV10": -2.08, "optB88-vdW": -1.56, "RPBE": -1.15, "range": "0.93 eV, 57% of their mean size (0.52 eV without RPBE)", "signs": "agree"}, "mean_of_all_copies_eV": {"rev-vdW-DF2": -1.61, "r²SCAN+rVV10": -1.82, "optB88-vdW": -1.5, "RPBE": -1.11}, "in_rev-vdW-DF2": {"copies_by_their_bonds": {"Si to 1 Co and 2 Si": 6}, "bonds_to_the_slab_Å": {"Si–Co": "2.22 to 2.23", "Si–Si": "2.48 to 2.49"}, "to_the_nearest_other_copy_Å": "2.50 to 2.51", "contacts_of_bonding_length_between_copies": {"Si–Si": 6}, "mean_bader_charge_e": 0.04, "work_function_eV": 4.97, "largest_move_of_a_slab_atom_Å": 0.14, "the_last_copy's_wavenumbers_cm-1": "75 88 196 244 289 561", "structure_Å": "Si 2.51 8.02 1.52; Cl 1.73 7.56 3.37; Si 9.44 0.37 1.52; Cl 9.44 1.28 3.37; Si 2.51 1.47 1.51; Cl 1.77 1.05 3.38; Si 5.01 1.48 1.52; Cl 5.75 1.05 3.39; Si 3.76 3.64 1.51; Cl 3.76 4.50 3.38; Si 5.03 8.02 1.52; Cl 5.82 7.56 3.36"}}, {"copies": 9, "per_nm²": 8.1, "each_further_copy_eV": {"rev-vdW-DF2": -1.53, "r²SCAN+rVV10": -1.74, "optB88-vdW": -1.44, "RPBE": -0.8, "range": "0.94 eV, 68% of their mean size (0.30 eV without RPBE)", "signs": "agree"}, "mean_of_all_copies_eV": {"rev-vdW-DF2": -1.59, "r²SCAN+rVV10": -1.79, "optB88-vdW": -1.48, "RPBE": -1.01}, "in_rev-vdW-DF2": {"copies_by_their_bonds": {"Si to 1 Co and 2 Si": 9}, "bonds_to_the_slab_Å": {"Si–Co": "2.23", "Si–Si": "2.48"}, "to_the_nearest_other_copy_Å": "2.50", "contacts_of_bonding_length_between_copies": {"Si–Si": 9}, "mean_bader_charge_e": 0.05, "work_function_eV": 4.85, "largest_move_of_a_slab_atom_Å": 0.11, "the_last_copy's_wavenumbers_cm-1": "90 93 199 244 294 563", "structure_Å": "Si 2.52 8.02 1.52; Cl 1.78 7.59 3.39; Si 9.44 0.36 1.52; Cl 9.44 1.21 3.39; Si 2.52 1.47 1.52; Cl 1.78 1.04 3.39; Si 5.02 1.47 1.52; Cl 5.76 1.04 3.39; Si 3.77 3.64 1.52; Cl 3.77 4.49 3.39; Si 5.02 8.02 1.52; Cl 5.76 7.59 3.39; Si -0.65 4.74 1.52; Cl 0.09 4.32 3.39; Si -1.90 6.91 1.52; Cl -1.90 7.77 3.39; Si 8.19 4.74 1.52; Cl 7.45 4.32 3.39"}}, {"copies": 10, "per_nm²": 9.0, "each_further_copy_eV": {"rev-vdW-DF2": 1.05, "r²SCAN+rVV10": 1.68, "optB88-vdW": 0.99, "RPBE": 2.45, "range": "1.46 eV, 95% of their mean size (0.69 eV without RPBE)", "signs": "agree"}, "mean_of_all_copies_eV": {"rev-vdW-DF2": -1.32, "r²SCAN+rVV10": -1.45, "optB88-vdW": -1.23, "RPBE": -0.66}, "in_rev-vdW-DF2": {"copies_by_their_bonds": {"Si to 1 Co and 2 Si": 9, "no bond to the slab": 1}, "bonds_to_the_slab_Å": {"Si–Co": "2.23 to 2.42", "Si–Si": "2.31 to 2.83"}, "to_the_nearest_other_copy_Å": "2.29 to 2.51", "contacts_of_bonding_length_between_copies": {"Si–Si": 8}, "mean_bader_charge_e": 0.04, "work_function_eV": 5.27, "largest_move_of_a_slab_atom_Å": 0.21, "the_last_copy_is_bonded": "no bond to the slab", "the_last_copy's_wavenumbers_cm-1": "90 99 179 262 386 533", "structure_Å": "Si 3.80 3.42 1.58; Cl 3.71 4.00 3.55; Si 7.60 3.72 1.59; Cl 6.58 4.92 3.00; Si 6.39 1.66 1.55; Cl 5.63 1.09 3.38; Si 2.59 8.10 1.63; Cl 2.08 8.35 3.62; Si 9.55 0.46 1.47; Cl 9.64 1.33 3.34; Si 2.68 1.34 1.50; Cl 1.72 1.01 3.29; Si 5.06 8.08 1.57; Cl 5.71 7.92 3.51; Si 0.28 4.20 1.56; Cl 1.25 5.64 2.77; Si -1.96 6.74 1.62; Cl -1.90 8.00 3.26; Si -1.75 4.49 2.58; Cl -1.69 4.57 4.65"}}, {"copies": 11, "per_nm²": 9.9, "each_further_copy_eV": {"rev-vdW-DF2": 0.61, "r²SCAN+rVV10": 0.8, "optB88-vdW": 0.69, "RPBE": 1.52, "range": "0.91 eV, 101% of their mean size (0.19 eV without RPBE)", "signs": "agree"}, "mean_of_all_copies_eV": {"rev-vdW-DF2": -1.15, "r²SCAN+rVV10": -1.24, "optB88-vdW": -1.06, "RPBE": -0.46}, "in_rev-vdW-DF2": {"copies_by_their_bonds": {"Si to 1 Co and 2 Si": 8, "Si to 1 Si": 2, "Si to 1 Co and 3 Si": 1}, "bonds_to_the_slab_Å": {"Si–Co": "2.24 to 2.59", "Si–Si": "2.42 to 2.89"}, "to_the_nearest_other_copy_Å": "2.32 to 2.53", "contacts_of_bonding_length_between_copies": {"Si–Si": 12}, "mean_bader_charge_e": 0.06, "work_function_eV": 5.43, "largest_move_of_a_slab_atom_Å": 0.3, "the_last_copy_is_bonded": "Si to 1 Si", "the_last_copy's_wavenumbers_cm-1": "89 97 127 230 326 502", "structure_Å": "Si 5.32 7.87 1.50; Cl 5.57 6.47 3.01; Si -0.47 4.32 1.66; Cl -0.05 3.13 3.32; Si 2.85 8.23 1.50; Cl 2.09 7.78 3.39; Si 4.92 1.46 1.62; Cl 5.51 0.39 3.27; Si 8.42 4.90 1.67; Cl 7.87 4.60 3.65; Si 5.81 9.99 2.49; Cl 5.37 9.70 4.51; Si 9.42 0.77 1.52; Cl 8.29 1.68 3.00; Si -2.20 7.33 1.67; Cl -3.07 8.29 3.30; Si 2.18 1.30 1.83; Cl 2.66 1.57 3.95; Si 3.71 3.56 1.62; Cl 3.13 4.61 3.28; Si -0.33 6.42 2.69; Cl -0.48 6.32 4.76"}}, {"copies": 13, "per_nm²": 11.7, "mean_of_all_copies_eV": {"rev-vdW-DF2": -0.84, "r²SCAN+rVV10": -0.89, "optB88-vdW": -0.76, "RPBE": -0.1}, "in_rev-vdW-DF2": {"copies_by_their_bonds": {"Si to 1 Co and 2 Si": 8, "Si to 1 Si": 2, "no bond to the slab": 2, "Si to 2 Co and 3 Si": 1}, "bonds_to_the_slab_Å": {"Si–Co": "2.23 to 2.44", "Si–Si": "2.32 to 2.89"}, "to_the_nearest_other_copy_Å": "2.25 to 2.37", "contacts_of_bonding_length_between_copies": {"Si–Si": 13}, "work_function_eV": 5.39, "largest_move_of_a_slab_atom_Å": 1.41, "the_last_copy_is_bonded": "no bond to the slab", "the_last_copy's_wavenumbers_cm-1": "107 136 140 259 390 488", "structure_Å": "Si -1.37 1.29 1.53; Cl -2.71 0.98 3.07; Si -0.08 3.24 1.59; Cl -0.22 3.40 3.70; Si 5.65 8.09 1.70; Cl 3.96 7.79 2.89; Si 5.57 0.41 1.50; Cl 5.67 1.60 3.24; Si 7.05 4.65 1.58; Cl 7.84 3.80 3.29; Si 1.10 8.20 1.63; Cl 1.19 8.22 3.74; Si 2.44 1.39 3.10; Cl 2.58 2.21 4.99; Si -2.16 7.50 1.67; Cl -1.26 6.03 2.88; Si 1.71 4.60 0.85; Cl 1.84 5.50 2.70; Si 7.18 6.77 2.69; Cl 7.10 6.69 4.74; Si 4.69 4.82 1.68; Cl 4.49 4.50 3.72; Si -1.89 9.35 3.02; Cl -1.64 8.87 5.02; Si -5.28 10.13 2.88; Cl -5.79 9.85 4.88"}}], "denser_layers": "With 14 copies PET-MAD's relaxations left no such layer: a copy broke up (32 starts). DFT didn't try that count. So the last row is where the search ended, and a real layer may saturate before or after it.", "unevenness": "In rev-vdW-DF2 these counts lie above patches of a thinner and a denser layer: 4 (0.24 eV a cell), 10 (0.22 eV a cell). Either the copies gather into islands, or the denser layer rebuilds the face, or the cell or the search missed a lower arrangement.", "whether_the_methods_agree_on_further_copies": {"margin_eV": 0.05, "on_each_member's_sign": {"agree": 6, "disagree": 0}, "on_each_pair's_order": {"agree": 10, "disagree": 3, "too_close_to_tell": 2}}, "doubts": ["Some of these results are doubtful; see the notes after them."], "notes_on_the_results": {"doubts": ["With 13 in the cell, atoms of the slab move by up to 1.4 Å, which the listed structures don't show. So those energies include a lifting of atoms or a rebuilding of the face, which wasn't searched for itself. They can lie several eV a cell above the lowest, so no further copy's energy is listed between such a row and the next."]}, "run_times": ["a search for a fragment's layers with the learned potential PET-MAD (144 atoms): 2,757 s on 16 vCPUs (AMD EPYC).", "anneals by molecular dynamics, and relaxations with a learned potential, and not DFT, 7 runs (110 to 134 atoms): 108 to 128 s each on one shared H100.", "relaxations with a learned potential, and not DFT, 7 runs (110 to 134 atoms): 1 to 2 s each on one shared H100.", "rev-vdW-DF2 relaxation of a slab in our DFT code, 26 runs (108 to 134 atoms): 32 to 204 s each on 16 vCPUs (AMD EPYC, Intel Xeon).", "rev-vdW-DF2 single point on a slab in our DFT code, with a search for lower electronic states, 9 runs (108 to 134 atoms): 19 to 490 s each on 16 vCPUs (AMD EPYC).", "r²SCAN+rVV10 single point on a slab in our DFT code, with a search for lower electronic states, 8 runs (108 to 134 atoms): 115 to 309 s each on 16 vCPUs (AMD EPYC).", "optB88-vdW single point on a slab in our DFT code, with a search for lower electronic states, 8 runs (108 to 134 atoms): 45 to 86 s each on 16 vCPUs (AMD EPYC).", "RPBE single point on a slab in our DFT code, with a search for lower electronic states, 8 runs (108 to 134 atoms): 34 to 71 s each on 16 vCPUs (AMD EPYC).", "rev-vdW-DF2 force constants of an adsorbate by finite differences in our DFT code, 7 runs (110 to 134 atoms): 236 to 308 s each on 16 vCPUs (AMD EPYC)."]}